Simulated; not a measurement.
{"formula": "Ba2Au3Ga4Bi", "space_group": "P-4m2", "property": "Bader charges", "method": {"name": "r²SCAN, with Bader's analysis of the density", "program": "our DFT code", "known_error": "In our tests on over 100 crystals, our DFT code's and VASP's mean charges of an element differed by 0.01 e in the median, and by about 0.3 e at most, in perchlorates, where our DFT code's match a calculation with all the electrons."}, "notes": ["Sites are numbered by element in the order of the structure's list, and are given only where an element's atoms differ by 0.05 e or more.", "A Bader charge is not an oxidation state: in a salt it's usually smaller, and in an alloy it also counts how the atoms share the space.", "Our own script averages the atoms' charges, and gives any maximum of the density on a bond between two like atoms of a non-metal or metalloid to those atoms.", "Electrons between the atoms, as in an electride, count as an atom's unless the density has a maximum there.", "The values leave out spin–orbit coupling."], "structure": {"cell": {"a": 4.689, "c": 10.988}, "sites": [["Ba", "2g", 0, 0.5, 0.2597], ["Au", "1a", 0, 0, 0], ["Au", "2g", 0, 0.5, 0.6147], ["Ga", "1c", 0.5, 0.5, 0.5], ["Ga", "1d", 0, 0, 0.5], ["Ga", "2g", 0, 0.5, 0.8508], ["Bi", "1b", 0.5, 0.5, 0]], "relaxed_in": "r²SCAN", "starting_structure": "a calculated one from the Alexandria database"}, "values": {"mean_charges_e": {"Ba": 1.29, "Au": -1.07, "Ga": 0.21, "Bi": -0.23}, "charges_of_unlike_sites_e": {"Au1": -0.9, "Au2": -1.15, "Ga1": 0.31, "Ga2": 0.32, "Ga3": 0.11}, "mean_basin_volumes_Å3": {"Ba": 26.3, "Au": 28.2, "Ga": 18.7, "Bi": 29.6}}, "ground_state": {"method": "r²SCAN", "program": "our DFT code", "energy_above_hull_meV_per_atom": 51, "magnetic_order": "none"}, "run_times": {"this_property": ["Our DFT code, r²SCAN single point with Bader charges (10 atoms, 384 k-points): 45 s on 4 vCPUs (AMD EPYC)."]}}